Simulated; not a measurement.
{"formula": "YZrRh2", "space_group": "P4/mmm", "property": "optical response and colour of a metal", "method": {"name": "r²SCAN", "program": "dft", "known_error": "In our tests on 21 metals, its reflectance near 633 nm missed the measured one by 4 percentage points in the median, but by 19 to 28 in copper, TiN and AuAl₂, and in an earlier test by 38 in VN."}, "notes": ["The spectrum is that of independent particles, without local fields or spin–orbit coupling. The free electrons' damping isn't calculated, but taken as 0.1 eV. The transitions between bands are smeared by 0.1 eV, and their lifetimes, which would smooth peaks and dips, are left out.", "A reflectance is a flat surface's at normal incidence, and the colour is that of its mirror reflection in daylight. They and ε are means over polarisations. The film is free-standing and has that mean ε, and the sunlight is AM1.5G. The sphere is far smaller than the wavelength, and a value for a range is a mean over photon energy. The dip is the lowest clear local minimum from 390 to 750 nm, and its place is only rough.", "The lowest plasmon is taken as the first energy at which ε₁ rises through zero with an ε₂ under 2, or under 5 if that zero is sharp. The strongest peak of energy loss can lie far higher. Over 8 eV ε₁ often grazes zero, so the plasmon can be many eV wide, and another zero could have counted. Its energy hasn't been tested against measurement."], "caution": "The crystal's structure or ground state is in some doubt; see the notes after the results.", "structure": {"cell": {"a": 4.789, "c": 3.265}, "sites": [["Y", "1a", 0, 0, 0], ["Zr", "1c", 0.5, 0.5, 0], ["Rh", "2e", 0, 0.5, 0.5]], "relaxed_in": "r²SCAN", "starting_structure": "a calculated one from the Alexandria database"}, "values": {"unscreened_plasma_energy_of_free_electrons_eV": 5.46, "least_unscreened_plasma_energy_over_polarisations_eV": 4.71, "polarisation_of_plasmon_and_onset": "across c", "lowest_plasmon_eV": 11.47, "interband_onset_eV": null, "reflectance_percent": {"450 nm": 37, "550 nm": 41, "633 nm": 49, "650 nm": 50}, "permittivity_at_633_nm": {"ε1": -2.0, "ε2": 12}, "dip_in_reflectance": {"wavelength_nm": 440, "reflectance_percent": 37}, "interband_ε2": {"0.5 eV": 52, "0.75 eV": 32, "1 eV": 23, "1.25 eV": 20, "1.5 eV": 15, "2 eV": 11, "3 eV": 11, "5 eV": 11}, "plasmonic_quality_−ε1/ε2_at_633_nm": 0.17, "colour_CIELAB": {"L*": 71, "a*": 5, "b*": 5, "C*": 7}, "sunlight_absorbed_by_an_opaque_piece_percent": 42, "daylight_through_a_10_nm_film_percent": 39, "width_of_hyperbolic_range_eV": 0.0, "absorption_of_a_small_sphere_in_water_um2_per_um3": {"400 to 700 nm": 18, "700 to 1350 nm": 7.1}, "mean_interband_ε2_from_800_to_2500_nm": 26}, "ground_state": {"method": "r²SCAN", "program": "dft", "energy_above_hull_meV_per_atom": 67, "magnetic_order": "none"}, "notes_on_the_results": {"notes": ["The free electrons' plasma energy is 5.46 eV (5.8 across c and 4.7 along c). The plasmon is given for light polarised across c, where the crystal conducts best. That polarisation's ε₁ first rises through zero at 2.16 eV, but with an ε₂ of 10 that is too damped to count as a plasmon. The lowest zero that is sharp, or has little loss, is the plasmon at 11.47 eV.", "Up to 8 eV, the mean ε₂ of the transitions between bands has a local peak of 17 at 3.7 eV. For light polarised across c, the ε₂ of the transitions between bands is already over 1 at 0.3 eV, the lowest energy that is looked at, so no onset is given. A clear window, in which it stays under 1 just above the plasmon, is looked for only where the plasmon lies under 5 eV.", "Between 0.5 and 5 eV, a small sphere of it in water absorbs with its most prominent peak at 2.17 eV, where its cross-section for each volume is 20 μm² per μm³ and ε is 0.12 + 9.9i for the polarisation that absorbs most. By 5 eV that cross-section has risen further, to 50. The sphere's plasmon needs ε₁ near −3.5 and a small ε₂.", "From 3.78 eV to 4.08 eV, ε₁ is negative for one polarisation and positive for another, and that is the widest of several such stretches. But to count as hyperbolic it has to be larger in size than ε₂ in both, and no such range is 0.05 eV wide. Within that stretch it comes nearest at 3.92 eV, where ε is 1.9 + 17i across c and −0.69 + 14i along c.", "The remaining notes are on the crystal's structure and ground state.", "Another structure of this formula, one from Alexandria in space group P4/mmm too but with its atoms arranged differently, lies 50 meV per atom below the crystal."]}, "run_times": {"this_property": ["r²SCAN single point with independent-particle optics (4 atoms, 784 k-points, 392-point k-mesh for the optics, 74 bands, k·p interpolation between the k-points): 43 s on 4 vCPUs (Intel Xeon)."]}}